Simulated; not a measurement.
{"material": "Fm-3m PtIn₂(110) on Fm-3m YPo(100)", "family": "joints between two conductors", "design": {"substrate": "YPo", "film": "PtIn2", "fit": 1}, "method": "One abrupt interface between two stoichiometric slabs in vacuum, at 0 K, with the film strained to the substrate. Indices are on the axes of each space group's standard setting. Each crystal was relaxed beforehand in r²SCAN+rVV10 in VASP. The learned potential PET-MAD ranked its faces and endings, and with D3 chose the arrangement, and but for magnetic metals and some other magnets set the film's thinning and inner displacements and each slab's far face, which DFT holds as they are. r²SCAN+rVV10 in our DFT code (PAW, 480 eV, dipole correction) relaxed up to 6 Å on each side of the interface, and the same atoms of each slab alone, for up to three pairs of endings. The values are those of the pair with the highest work of separation less the cost of its two cuts, which is the potential's less what the bare slabs gain in DFT.", "check_against_measurements": {"summary": "The works were compared with published values for 30 pairs. The 6 pairs of solid elements, whose values rest on estimated surface energies, were 0.27 J/m² off (root mean square), but the 24 of a metal on a carbide, nitride or boride, mostly measured as liquid drops and then raised by 28% (the median by which the solid metals' calculated surface energies exceed their liquids' measured surface tensions), were 1.3 J/m² too high on average, and their differences hardly beat predicting none (1.15 against 1.26 J/m²). The work functions of 41 faces, nearly all of elements, were 0.31 eV off, and 0.11 eV too low on average. Works between other compounds, and the distance, are unchecked. About a fifth of the library was added after this comparison: most of its magnets, ordered alloys and semimetals, every crystal of over 24 atoms, and those with Pr, Nd or a noble gas.", "properties": {"work of separation": {"bar": "missed, with an error in a change of 1.18 J/m², against a bar of 0.45 and 1.44 for predicting no change", "least_change_taken_as_resolved": "1.45 J/m²"}, "contact potential": {"bar": "missed, with an error in a change of 0.41 eV, against a bar of 0.30 and 0.82 for predicting no change", "least_change_taken_as_resolved": "0.45 eV"}}}, "warnings": ["Nothing tests how far the two crystals would react in time, or whether this interface could be grown. Other faces, endings or oxygen contents can give very different values."], "caution": "Some of these results are doubtful; see the notes after them.", "substrate": {"formula": "YPo", "space_group": "Fm-3m", "lattice_lengths_A": [6.305, 6.305, 6.305], "face": "(100)", "cells_in_the_ending": 1, "outer_planes_before_relaxing": "YPo, YPo at 3.2 Å", "on_the_relaxed_bare_face": "each element's outermost atom lies at a depth of 0.0 Å for Po and 0.9 Å for Y", "bare_work_function_eV": 3.34}, "film": {"formula": "PtIn2", "space_group": "Fm-3m", "lattice_lengths_A": [6.387, 6.387, 6.387], "face": "(110)", "cells_in_the_ending": 1, "outer_planes_before_relaxing": "PtIn₂, PtIn₂ at 2.3 Å", "on_the_relaxed_bare_face": "each element's outermost atom lies at a depth of 0.0 Å for In and 0.1 Å for Pt", "note": "The lattice lengths are the unstrained crystal's, and the bare levels the strained film's.", "bare_work_function_eV": 4.48}, "fit": "2 cells of PtIn₂(110) on 3 of YPo(100), with [1-10] along [011], in 59.6 Å² and 60 atoms; the film is strained by +4.7% and −1.3% in the plane and −2.0% along its normal", "values": {"work_of_separation_J_per_m2": 1.32, "shortest_distance_across_A": 2.72, "contact_potential_eV": 1.14}, "standard_errors": {}, "definitions": {"work_of_separation_J_per_m2": "The energy to part the interface into two relaxed slabs, with the film still strained.", "shortest_distance_across_A": "The shortest distance between an atom of the substrate and one of the film.", "contact_potential_eV": "The film's work function less the substrate's, on the bare faces that join."}, "search": ["the learned potential PET-MAD, with D3's dispersion, relaxed 32 placings, and has a work of separation of 1.19 J/m² for this one", "YPo ends, before relaxing and in one cell of its face, in YPo, YPo at 3.2 Å", "PtIn₂ ends, before relaxing and in one cell of its face, in PtIn₂, PtIn₂ at 2.3 Å"], "other_endings": [], "bonding": "shortest distance across 2.72 Å (Pt–Y, the film's atom first); contacts within 1.17 times their covalent radii and 0.7 Å of both atoms' shortest: Pt–Y 3.4 per nm² at 2.72 Å, In–Y 6.7 per nm² at 3.27–3.28 Å", "structure": {"cell_A": [[4.458, 0.0, 0.0], [0.0, 13.375, 0.0], [0.0, 0.0, 38.4]], "symbols": "Y Po Y Po Y Po Y Po Y Po Y Po Y Po Y Po Y Po Y Po Y Po Y Po Pt In In Pt In In Pt In In Pt In In Pt In In Pt In In Pt In In Pt In In Pt In In Pt In In Pt In In Pt In In", "substrate_atoms": 24, "positions_from_the_learned_potential_A": [[2.31, 2.25, 7.83], [0.07, 0.02, 6.94], [0.08, 0.02, 10.08], [2.3, 2.25, 10.9], [2.29, 2.25, 14.18], [0.06, 0.03, 14.09], [0.06, 13.06, 17.79], [2.29, 2.24, 17.35], [2.31, 6.71, 7.83], [0.07, 4.48, 6.94], [0.08, 4.48, 10.08], [2.3, 6.71, 10.9], [2.28, 6.71, 14.0], [0.05, 4.48, 14.09], [0.07, 4.82, 17.78], [2.29, 6.99, 17.03], [2.31, 11.17, 7.83], [0.07, 8.94, 6.94], [0.08, 8.93, 10.08], [2.3, 11.16, 10.9], [2.29, 11.18, 14.01], [0.06, 8.94, 13.57], [0.07, 8.93, 18.77], [2.29, 10.88, 17.02], [2.3, 2.23, 31.35], [0.07, 0.65, 31.46], [0.07, 3.8, 31.46], [0.07, 5.57, 29.31], [2.3, 3.93, 29.24], [2.3, 0.53, 29.23], [2.3, 2.24, 27.05], [0.07, 0.57, 27.06], [0.07, 3.9, 27.05], [0.07, 5.5, 24.86], [2.3, 3.83, 24.76], [2.3, 0.64, 24.77], [2.3, 2.23, 22.44], [0.07, 0.56, 22.55], [0.07, 3.92, 22.56], [0.08, 5.76, 20.34], [2.31, 4.11, 20.41], [2.3, 0.36, 20.41], [2.3, 8.92, 31.35], [0.07, 7.34, 31.46], [0.07, 10.49, 31.46], [0.07, 12.26, 29.31], [2.3, 10.62, 29.24], [2.3, 7.22, 29.23], [2.3, 8.92, 27.05], [0.07, 7.26, 27.06], [0.07, 10.59, 27.05], [0.07, 12.35, 24.85], [2.3, 10.72, 24.95], [2.3, 7.12, 24.95], [2.3, 8.92, 22.92], [0.08, 7.28, 22.75], [0.07, 10.57, 22.75], [0.07, 12.09, 20.35], [2.3, 10.5, 20.56], [2.3, 7.35, 20.56]], "relaxed_positions_A": [[2.31, 2.25, 7.83], [0.07, 0.02, 6.94], [0.08, 0.02, 10.08], [2.3, 2.25, 10.9], [2.3, 2.25, 14.15], [0.07, 0.02, 14.12], [0.08, 13.06, 17.79], [2.31, 2.25, 17.36], [2.31, 6.71, 7.83], [0.07, 4.48, 6.94], [0.08, 4.48, 10.08], [2.3, 6.71, 10.9], [2.3, 6.72, 13.98], [0.07, 4.48, 14.12], [0.08, 4.81, 17.79], [2.31, 6.99, 17.02], [2.31, 11.17, 7.83], [0.07, 8.94, 6.94], [0.08, 8.93, 10.08], [2.3, 11.16, 10.9], [2.3, 11.16, 13.98], [0.07, 8.94, 13.6], [0.08, 8.93, 18.76], [2.31, 10.88, 17.01], [2.31, 2.23, 31.35], [0.08, 0.65, 31.46], [0.08, 3.8, 31.46], [0.08, 5.57, 29.31], [2.31, 3.93, 29.24], [2.31, 0.53, 29.23], [2.31, 2.24, 27.05], [0.08, 0.57, 27.06], [0.08, 3.9, 27.05], [0.08, 5.5, 24.85], [2.31, 3.84, 24.78], [2.31, 0.64, 24.78], [2.31, 2.24, 22.44], [0.08, 0.58, 22.57], [0.08, 3.9, 22.57], [0.08, 5.77, 20.33], [2.31, 4.12, 20.43], [2.31, 0.36, 20.43], [2.31, 8.92, 31.35], [0.08, 7.34, 31.46], [0.08, 10.49, 31.46], [0.08, 12.26, 29.31], [2.31, 10.62, 29.24], [2.31, 7.22, 29.23], [2.31, 8.92, 27.05], [0.08, 7.26, 27.06], [0.08, 10.59, 27.05], [0.08, 12.34, 24.85], [2.31, 10.72, 24.95], [2.31, 7.13, 24.95], [2.31, 8.92, 22.89], [0.08, 7.29, 22.75], [0.08, 10.56, 22.75], [0.08, 12.09, 20.33], [2.31, 10.51, 20.56], [2.31, 7.34, 20.56]], "largest_force_eV_per_A": 0.026}, "notes_on_the_results": {"warnings": ["The joined cell has rearranged, moving an atom of Y in YPo by 1.6 Å, and another search could end elsewhere.", "In the joined cell, through much of the slab of YPo, some distances between neighbours have changed by about 0.6 Å beyond any strain, so it may no longer have the structure that is named."]}, "run_times": ["structure search with the learned potential PET-MAD and D3 (60 atoms): 111 s on 16 vCPUs (AMD EPYC).", "r²SCAN+rVV10 relaxation of a slab in our DFT code, 2 runs (24 to 60 atoms): 45 to 375 s each on 16 vCPUs (AMD EPYC).", "r²SCAN+rVV10 single point of a slab in our DFT code, 2 runs (24 to 60 atoms): 81 to 484 s each on 16 vCPUs (AMD EPYC, Intel Xeon).", "r²SCAN+rVV10 relaxation of a slab in our DFT code (36 atoms): 72 s on 16 vCPUs (AMD EPYC).", "r²SCAN+rVV10 single point of a slab in our DFT code (36 atoms): 55 s on 16 vCPUs (AMD EPYC)."]}